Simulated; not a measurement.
{"formula": "Tl2MoI6", "space_group": "R-3", "property": "relaxed structure and formation energy", "method": {"name": "r²SCAN+U+rVV10 (U = 2.7 eV on Mo)", "program": "our DFT code", "known_error": "On oxides and halides with a U in our tests, it missed measured formation enthalpies by 0.03 eV per atom and volumes by 2% on average. Its competing phases and elements may have used any of our builds. Put on one zero, their energies agreed within 0.13 meV per atom in nine of ten, but about one magnetic run in fifty ended in another state."}, "notes": ["The values with spin–orbit coupling rest on a further run, with no atom moved and the spins started along c. All the others leave it out. In our tests on six compounds, our DFT code and VASP differed by 0.01 eV per atom on average in the coupling's effect on the formation energy.", "The hull is built from a list of measured and predicted phases of these elements, in the same method. Most of those were relaxed by a learned potential and then loosely by DFT, which in a few left the potential's cell as it was.", "The energies of the metals with a U, and of O₂, F₂ and Cl₂, each have a shift that is fitted to measured formation enthalpies.", "The states at the Fermi level are averaged over about 0.1 eV.", "The formation energy is relative to hcp Tl, Mo's fitted energy and solid I₂.", "r²SCAN+U+rVV10 can choose the wrong magnetic order, or give one to a crystal that really has none."], "caution": "Some of these results are doubtful; see the notes after them.", "structure": {"cell": {"a": 7.876, "c": 19.097}, "sites": [["Tl", "6c", 0, 0, 0.2943], ["Mo", "3a", 0, 0, 0], ["I", "18f", -0.0686, 0.2507, 0.9142]], "relaxed_in": "r²SCAN+U+rVV10 (U = 2.7 eV on Mo)", "before_relaxation": {"source": "a calculated one, made by putting other elements into a structure from the Materials Project or the Crystallography Open Database and relaxing it with the learned potential PET-OMat", "space_group": "R-3", "cell": {"a": 8.203, "c": 22.37}, "sites": [["Tl", "6c", 0, 0, 0.3333], ["Mo", "3a", 0, 0, 0], ["I", "18f", 0.0007, 0.2753, 0.9268]]}}, "values": {"formation_energy_eV_per_atom": -0.495, "energy_above_hull_meV_per_atom": 51, "band_gap_eV": 0.0, "states_at_fermi_level_per_eV_per_atom": 0.69, "unenhanced_sommerfeld_coefficient_mJ_per_K2_per_mol_of_atoms": 1.63, "density_g_per_cm3": 6.15, "volume_Å3_per_atom": 38.0, "magnetic_order": "ferromagnetic", "kind_of_order_is_decided_in_this_method": true, "net_moment_μB_per_formula_unit": 2.0, "formation_energy_with_spin_orbit_eV_per_atom": -0.458, "band_gap_with_spin_orbit_eV": 0.0, "states_at_fermi_level_with_spin_orbit_per_eV_per_atom": 0.69, "dimensions_of_bonding": 2, "is_polar": false, "nearest_neighbours_Å": {"Mo–I": 2.82, "Tl–I": 3.34}, "neighbours": {"Tl": "6 I (3 at 3.34 and 3 at 3.44 Å)", "Mo": "6 I at 2.82 Å [MoI₆ octahedron]", "I": "1 Mo at 2.82 Å and 2 Tl at 3.34 and 3.44 Å"}, "lowest_mixture_of_other_formulas": [{"formula": "MoI3", "space_group": "C2/m", "share_of_atoms": 0.444, "formation_energy_eV_per_atom": -0.493, "structure_is_by_analogy": true}, {"formula": "TlI", "space_group": "Cmcm", "share_of_atoms": 0.333, "formation_energy_eV_per_atom": -0.724, "structure_is_from": "the Materials Project"}, {"formula": "TlI3", "space_group": "Pnma", "share_of_atoms": 0.222, "formation_energy_eV_per_atom": -0.383, "structure_is_from": "the Materials Project"}], "energy_above_that_mixture_meV_per_atom": 51}, "notes_on_the_results": {"notes": ["DFT reaches this structure both by itself and after a learned potential has taken the relaxation's first steps. No distortion of lower symmetry was looked for, except any that an order of spins or orbitals brings, so the crystal may be unstable against one.", "The crystal's relaxation moved far from the starting structure.", "Through its 6 I, Tl shares edges with 3 Tl and 3 Mo. Through its 6 I, Mo shares edges with 6 Tl.", "The strongest bonds, judged by their lengths, form layers, and the shortest contact between those is I–I at 3.96 Å.", "Another structure of this formula, one built by analogy with a form of Tl₂MoCl₆, in space group Fm-3m, lies 40 meV per atom above the crystal.", "The Mo ions lie on a symmetry axis and, by a rough count from the net moment, may have their d level partly filled. Uniform strains that split it led to no clearly lower state, but no run started from a Jahn–Teller distortion that alternates from ion to ion. So r²SCAN+U+rVV10 could have missed a gap that needs such a distortion, or an order of the orbitals or charges.", "Occupations of the d shells' natural orbitals, out of 1 for each spin, with U = 2.7 eV on Mo: Mo, majority 0.97, 0.96 × 2, 0.49 × 2 and minority 0.34 × 2, 0.09 × 3.", "The electrons with a U may settle in several states, and this is the lowest that a search found in this cell.", "The crystal comes out as a metal with its U, which suits insulators: a U favours moments, and an order of charges or orbitals that would open a gap can be missed."]}, "run_times": {"relaxation_and_ground_state": ["Our DFT code, r²SCAN+U+rVV10 single point, 3 runs (spin-polarised): from 5 s (9 atoms, 3×3×3 k-mesh) to 16 s (18 atoms, 32 k-points, light settings) on 16 vCPUs (AMD EPYC), summing to 26 s.", "Our DFT code, r²SCAN+U+rVV10 single point, 26 runs: from 7 s (9 atoms, 16 k-points, spin-polarised, light settings) to 85 s (36 atoms, 16 k-points, spin-polarised, light settings) on 4 vCPUs, summing to 9.9 min.", "Our DFT code, r²SCAN+U+rVV10 single point, 2 runs (18 atoms, 32 k-points, spin-polarised, light settings): 3 s each on one H100 GPU.", "Our DFT code, r²SCAN+U+rVV10 search for the lowest filling of the orbitals, 3 runs (9 atoms, spin-polarised, light settings): from 14 s (2×2×2 k-mesh) to 23 s (9 k-points) on 4 vCPUs (Intel Xeon), summing to 56 s.", "Our DFT code, r²SCAN+U+rVV10 relaxation, 3 runs (9 atoms, spin-polarised): from 17 s (50 k-points, 2 steps) to 49 s (5×5×5 k-mesh, 7 steps) on 4 vCPUs, summing to 1.8 min.", "Our DFT code, r²SCAN+U+rVV10 relaxation, 3 runs (spin-polarised): from 27 s (9 atoms, 324 k-points, 2 steps) to 31 s (18 atoms, 200 k-points, 4 steps) on 16 vCPUs, summing to 88 s.", "Our DFT code, r²SCAN+U+rVV10 single point with band energies (9 atoms, 400 k-points, bands at 135 k-points, spin-polarised): 41 s on 16 vCPUs (Intel Xeon).", "Our DFT code, r²SCAN+U+rVV10 single point with band energies (9 atoms, 400 k-points, bands at 67 k-points, spin-polarised): 4 s on one H100 GPU.", "Our DFT code, r²SCAN+U+rVV10 single point with density of states (9 atoms, 4×4×4 k-mesh, 8×8×8 k-mesh for the density of states, spin-polarised): 97 s on 4 vCPUs (Intel Xeon 6975P-C).", "Our DFT code, r²SCAN+U+rVV10+SOC single point with density of states (9 atoms, 4×4×4 k-mesh, 8×8×8 k-mesh for the density of states): 89 s on 16 vCPUs (AMD EPYC 9R05).", "Together these used 2.0 vCPU-hours and 11 s of an H100."]}}